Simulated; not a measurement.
{"formula": "MgF2", "space_group": "P4_2/mnm", "property": "the optical frequencies, with the atoms that move in each", "method": {"name": "lattice dynamics at Γ, starting from the crystal as relaxed in B3LYP", "program": "our DFT code", "run_in": "B3LYP", "as_run": ["Our DFT code calculated the vibrations at Γ by perturbation theory in B3LYP, for the relaxed crystal."], "in_general": "The harmonic frequencies at the zone centre of the primitive cell are calculated in the ground state's own method and magnetic order, for a metal or an insulator. They leave out the longitudinal shift, anharmonicity and the rest of the zone, so they can't show that a crystal is stable. Against 15 or more crystals' measurements, r²SCAN's and HSE06's highest frequency was typically 2 or 3% off, more if soft. Our DFT code gives the force constants, or VASP the forces on displaced atoms, from which our own scripts take them. The scripts impose the crystal's symmetry and the acoustic sum rule, and find the modes."}, "notes": ["Our DFT code calculated the vibrations at Γ by perturbation theory in B3LYP, for the relaxed crystal."], "structure": {"cell": {"a": 4.659, "c": 3.063}, "sites": [["Mg", "2a", 0, 0, 0], ["F", "4f", 0.3032, 0.3032, 0]], "relaxed_in": "B3LYP", "starting_structure": "a measured one from the Crystallography Open Database"}, "values": {"lowest_optical_vibration_at_Γ_in_cm⁻¹": 99, "highest_vibration_at_Γ_without_the_longitudinal_shift_in_cm⁻¹": 506}, "notes_on_the_results": {"notes": ["Optical vibrations at Γ in cm⁻¹, each with the element that has the largest share of its kinetic energy: 99 (100% F), 208 (58% Mg), 250 (×2, 70% F), 282 (×2, 100% F), 304 (100% F), 383 (61% Mg), 391 (100% F), 396 (×2, 88% Mg), 406 (58% F), 436 (×2, 57% F), 506 (100% F). In a polar crystal these are the transverse frequencies.", "Each element's frequency in cm⁻¹, if one of its atoms moved in every primitive cell, all in step, with the other atoms held, as a root mean square over sites and directions: Mg 332 and F 314. That leaves out the forces between an atom and its own copies, the nearest 3.1 Å away, so an atom that moved alone could be far faster. The root mean square of all the frequencies at Γ, with the three acoustic ones as zero, is 320 cm⁻¹."]}, "run_times": {"this_calculation": ["Our DFT code, B3LYP DFPT Γ-point phonons with their ground state (6 atoms, 128 k-points): 55 s on 16 vCPUs (Intel Xeon)."]}}